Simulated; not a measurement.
{"series": "Capture at the levels of B_Al–Sc_Al in wurtzite AlN", "what_changes": "the charge", "about": "These values are gathered from the members' own records, and the series may have further members that aren't given here. A pair of members is compared in the methods that have both. The methods disagree on it if two put it in opposite orders, each by more than any stated margin, and it's otherwise too close to tell if one is within that margin. Signs are counted likewise. A percentage is null where the mean size is within the margin. Agreement between methods doesn't show that they're right.", "quantities": [{"quantity": "the level above the valence band, in eV", "methods_and_checks": ["DFT, in supercells of 120 to 224 sites, with the screened hybrid HSE06, r²SCAN with 1/ε∞ of exact exchange (DD-r²SCAN), the middle-range hybrid HISS and plain r²SCAN. Each has its own band edges and its own curves, along the line between the two charges' minima. A small v is a vacancy. HSE06's levels passed their lab check, missing 55 measured ones, mostly in Si, Ge and GaN, by 0.13 eV on average (10% of the gap), while HISS's and r²SCAN's failed it. HSE06's differences within a host missed by 0.14 eV, nearly their own mean size, its only three in oxides were about 0.4 eV too shallow, and no gate oxide or silicon nitride was checked."], "members": [{"member": "(+1/0)", "note": "Its own record has further notes.", "HSE06": 0.84, "DD-r²SCAN": 1.5, "HISS": 1.46, "r²SCAN": 0.36}, {"member": "(0/-1)", "HSE06": 5.51, "DD-r²SCAN": 6.06, "HISS": 6.1, "r²SCAN": 4.9}], "agreement": {"margin": 0.03, "all methods": {"on_each_member's_sign": {"agree": 2, "disagree": 0}, "on_each_pair's_order": {"disagree": 0}}, "DD-r²SCAN against HSE06": {"on_each_member's_sign": {"agree": 2, "disagree": 0}, "on_each_pair's_order": {"disagree": 0}, "mean_difference": 0.605, "mean_absolute_difference_as_percent_of_the_mean_size": 19.1, "mean_absolute_difference_in_changes_between_members_as_percent_of_their_mean_size": 2.4}, "HISS against HSE06": {"on_each_member's_sign": {"agree": 2, "disagree": 0}, "on_each_pair's_order": {"disagree": 0}, "mean_difference": 0.605, "mean_absolute_difference_as_percent_of_the_mean_size": 19.1, "mean_absolute_difference_in_changes_between_members_as_percent_of_their_mean_size": 0.6}, "r²SCAN against HSE06": {"on_each_member's_sign": {"agree": 2, "disagree": 0}, "on_each_pair's_order": {"disagree": 0}, "mean_difference": -0.545, "mean_absolute_difference_as_percent_of_the_mean_size": 17.2, "mean_absolute_difference_in_changes_between_members_as_percent_of_their_mean_size": 2.8}}}, {"quantity": "the mean of the two charges' relaxation energies, in eV", "methods_and_checks": ["DFT, in supercells of 120 to 224 sites, with the screened hybrid HSE06, r²SCAN with 1/ε∞ of exact exchange (DD-r²SCAN), the middle-range hybrid HISS and plain r²SCAN. Each has its own band edges and its own curves, along the line between the two charges' minima. A small v is a vacancy. These missed their lab check: 20 in HSE06, mostly in GaN, were too large by 0.17 eV on average (53% of their mean), as an offset and not a factor, though changes within a host were good to 28%."], "members": [{"member": "(+1/0)", "note": "Its own record has further notes. HSE06's and r²SCAN's rest on an extended curve.", "HSE06": 1.42, "DD-r²SCAN": 1.36, "HISS": 1.47}, {"member": "(0/-1)", "note": "r²SCAN's rests on an extended curve.", "HSE06": 0.89, "DD-r²SCAN": 0.98, "HISS": 0.94, "r²SCAN": 0.91}]}]}